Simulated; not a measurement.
{"formula": "Sr2BiV3O11", "space_group": "P-1", "property": "point defect", "of": {"defect": "N on O's site", "site": ["O", "2i", 0.4734, 0.6596, 0.4055]}, "method": {"name": "HSE06 supercell at one k-point, with the atoms held where r²SCAN left them after a search in PBEsol, and corrected for its size", "program": "VASP 6.6.1, with our DFT code for the band gap and the permittivities, and pydefect 0.10.1 for the correction"}, "notes": ["Only the nearest neighbours are listed, so longer bonds may be left out.", "In such a compound of Bi and V, HSE06's gap may be too wide as well as too narrow, and the levels' depths err with it."], "caution": "Some of these results are doubtful; see the notes after them.", "structure": {"cell": {"a": 6.984, "b": 7.009, "c": 10.225, "alpha": 98.87, "beta": 95.76, "gamma": 92.54}, "sites": [["Sr", "2i", 0.147, 0.2543, 0.4761], ["Sr", "2i", 0.1583, 0.6079, 0.8646], ["Bi", "2i", 0.3468, 0.076, 0.1406], ["V", "2i", 0.1392, 0.1114, 0.8351], ["V", "2i", 0.3423, 0.7634, 0.5391], ["V", "2i", 0.3683, 0.5769, 0.237], ["O", "2i", 0.0451, 0.0578, 0.2327], ["O", "2i", 0.084, 0.2584, 0.9726], ["O", "2i", 0.1634, 0.4655, 0.2633], ["O", "2i", 0.1861, 0.9139, 0.489], ["O", "2i", 0.2002, 0.2576, 0.7301], ["O", "2i", 0.1998, 0.6041, 0.5986], ["O", "2i", 0.3276, 0.7493, 0.1375], ["O", "2i", 0.3285, 0.9719, 0.8927], ["O", "2i", 0.4686, 0.1264, 0.3506], ["O", "2i", 0.4734, 0.6596, 0.4055], ["O", "2i", 0.4926, 0.4026, 0.1561]], "relaxed_in": "r²SCAN", "starting_structure": "a calculated one from the Materials Project"}, "values": {"host_band_gap_eV": 4.05, "stable_charges": [3, 2, 1, -1], "transition_levels": [{"charges": "+3/+2", "above_valence_band_eV": 0.91, "below_conduction_band_eV": 3.13}, {"charges": "+2/+1", "above_valence_band_eV": 1.65, "below_conduction_band_eV": 2.4}, {"charges": "+1/-1", "above_valence_band_eV": 1.88, "below_conduction_band_eV": 2.17}]}, "ground_state": {"method": "r²SCAN", "program": "our DFT code", "energy_above_hull_meV_per_atom": 0, "magnetic_order": "none"}, "notes_on_the_results": {"notes": ["Charges from +3 to −1 were calculated, in a supercell of 68 atoms whose images lie 9.7 Å apart. There, at one mean-value k-point, away from Γ, VASP relaxed 18 defect structures with PBEsol, and then, with r²SCAN, the best at each charge that the defect held. A relaxation stops, often at its first step in the second functional, once it is predicted to gain under 4 meV more in the first or 8 meV in the second, and that gain is counted. One that runs out of steps may have up to 50 meV left. The size correction (after Kumagai and Oba) uses a static permittivity of 12.8 to 20.0 by axis. Of three sites it is on the one that is lowest at a charge of −1, by 0.04 and 0.33 eV in PBEsol. Its other charges were started only there, and on another site its levels may differ. Of the eleven sites that O has, only three were calculated.", "VASP then ran HSE06 on five of the defect's structures and on the perfect cell, with the atoms held. Those are the states that were stable in r²SCAN or might become so, and the hybrid hasn't tested any other charge. The valence-band top is the perfect cell's highest level, moved by r²SCAN's step from its k-point to the true top, and the gap of 4.0 eV is HSE06's by our DFT code. These values leave out spin–orbit coupling, which narrows the ground state's gap by 0.09 eV.", "As the Fermi level rises through the gap, the defect's charge goes from +3 to +2, then +1, then −1. (+3/+2) lies 0.91 eV above the valence-band top and 3.13 eV below the conduction-band bottom. (+2/+1) lies 1.65 eV above the valence-band top and 2.40 eV below the conduction-band bottom. (+1/−1) lies 1.88 eV above the valence-band top and 2.17 eV below the conduction-band bottom. It takes more than one electron at once (negative U), and there the charge 0 lies 0.68 eV higher.", "Counting from the valence-band top, the study from r²SCAN's energies, in the same gap, has (+3/+2) at 0.88 eV; (+2/+1) at 1.50 eV; (+1/−1) at 1.77 eV.", "At a charge of −1, it has 2 V at 1.78 Å, where O had 2 V at 1.80 Å. At a charge of +1, it has 1 O at 1.42 Å and 2 V at 1.87 to 1.91 Å, where O had 2 V at 1.80 Å, and lies 0.8 Å off the site. At a charge of +2, with one unpaired electron and 81% of the atoms' spin on one N and one O, it has 1 O at 1.31 Å and 2 V at 1.93 Å, where O had 2 V at 1.80 Å, and lies 0.8 Å off the site, and one V atom has moved 0.8 Å off its site. At a charge of +3, it has 1 O at 1.21 Å, where O had 2 V at 1.80 Å (of which 2 V are now 2.03 to 2.09 Å away), and lies 1.5 Å off the site, and 2 O atoms have moved 2.0 to 2.3 Å towards the defect's site.", "At a charge of +3, HSE06 leaves a force of 0.8 eV/Å, net of any in the perfect cell, on an atom, so that state might gain up to some tenths of an eV by relaxing.", "The remaining notes are on the crystal's structure and ground state.", "Without spin–orbit coupling, a wide gap in r²SCAN of an oxide of Bi is typically within about 10% of the measured edge of absorption."], "on_the_method": {"known_error": "Only two deep acceptors' levels were checked, which were 0.06 and 0.13 eV deeper than measured."}}, "run_times": {"this_property": ["Our DFT code, r²SCAN single point (34 atoms, 24 k-points): 10 s on 16 vCPUs (AMD EPYC).", "Our DFT code, HSE06 single point with band energies (34 atoms, 12 k-points, bands at 2 k-points): 3.6 min on 16 vCPUs (AMD EPYC).", "Our DFT code, r²SCAN single point with band energies (34 atoms, 40 k-points, bands at 4 k-points): 15 s on 16 vCPUs (AMD EPYC).", "Our DFT code, r²SCAN DFPT Γ-point phonons, permittivity and Born charges with their ground state (34 atoms, 24 k-points, further k-points of its own for the field's response): 2.3 min on 16 vCPUs (Intel Xeon).", "pydefect, finite-size charge corrections, 23 runs: 2 to 5 s each on 4 vCPUs, summing to 64 s.", "Its runs, timed or not, include those on the perfect crystal, and the semilocal search for the defect's structures."]}}